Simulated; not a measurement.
{"formula": "Li2Sn(OH)6·2H2O", "space_group": "P2_1/c", "property": "band gap", "method": {"name": "HSE06, without phonons or spin–orbit coupling, but for the values that name the coupling", "program": "dft"}, "notes": ["HSE06's band edges were sought on its k-mesh, at points where the ground state's bands lie at or near their edges, and where its own levels pointed to a narrower gap. So a place that symmetry doesn't fix is usually taken from those bands, and is only rough.", "The change that spin–orbit coupling makes to the gap is from HSE06 made self-consistent with it.", "Coordinates of k are in the reciprocal axes of the conventional cell."], "values": {"band_gap_eV": 6.09, "gap_type": "indirect, but nearly direct", "valence_top_at": "near k = (0.23, 0, −0.21)", "conduction_bottom_at": "Γ", "least_direct_gap_eV": 6.11, "least_direct_gap_at": "Γ", "band_gap_with_spin_orbit_eV": 6.09, "least_direct_gap_with_spin_orbit_eV": 6.11}, "structure": {"cell": {"a": 4.942, "b": 6.95, "c": 10.553, "beta": 107.89}, "sites": [["Li", "4e", 0.3853, 0.2224, 0.321], ["Sn", "2a", 0, 0, 0], ["O", "4e", 0.1906, 0.0121, 0.376], ["O", "4e", 0.1952, 0.043, 0.8555], ["O", "4e", 0.2264, 0.7518, 0.0688], ["O", "4e", 0.3182, 0.1652, 0.1322], ["H", "4e", 0.0459, 0.5263, 0.7907], ["H", "4e", 0.0944, 0.6708, 0.0974], ["H", "4e", 0.2104, 0.5944, 0.94], ["H", "4e", 0.3443, 0.2206, 0.5852], ["H", "4e", 0.3525, 0.547, 0.3625]], "relaxed_in": "r²SCAN", "starting_structure": "a calculated one from the Materials Project"}, "ground_state": {"method": "r²SCAN", "program": "dft", "energy_above_hull_meV_per_atom": 0, "band_gap_eV": 4.87, "band_gap_with_spin_orbit_eV": 4.87, "magnetic_order": "none"}, "notes_on_the_results": {"notes": ["At their nearest, the two edges' k-points lie 0.30 Å⁻¹ apart."], "on_the_method": {"known_error": "In our tests on 19 crystals other than halides to which it gave over 6 eV, HSE06 missed the measured gap, mostly an edge of absorption, by 0.65 eV on average, and was usually too narrow."}}, "run_times": {"this_property": ["HSE06 single point with band energies, 2 runs (42 atoms): 19 s (18 k-points, bands at 1 k-point) and 37 s (16 k-points, bands at 5 k-points) on 16 vCPUs (AMD EPYC).", "HSE06+SOC single point with band energies (42 atoms, 18 k-points, bands at 1 k-point): 2.9 min on 32 vCPUs (AMD EPYC).", "Together these used 1.8 vCPU-hours."]}}